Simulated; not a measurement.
{"material": "amorphous Zr₅₄Y₂₆Mg₁₁Nb₉ oxide", "family": "amorphous high-κ oxides", "design": {"base": "Zr", "second": "Y", "second_percent": 26, "third": "Nb", "third_percent": 9, "fourth": "Mg", "fourth_percent": 11, "nitrogen": 0}, "nominal_atomic_percent": {"Mg": 3.92, "Nb": 3.21, "O": 64.35, "Y": 9.27, "Zr": 19.25}, "method": "One cell of this glass, which learned potentials quenched from the melt and DFT then relaxed. One cell's values scatter about the glass's. Springs kept the hot anions from pairing. So fast a quench leaves more disorder than a real glass has, and the composition may really crystallise or unmix. VASP then calculated the cells in r²SCAN+rVV10 at one k-point, without spin. A cell counts as relaxed if no force is over 0.15 eV/Å. A learned potential proposes how the ions follow a strain or a field, and directions in which it slides are pinned. That can leave one cell's modulus a fifth too high. The moduli are Voigt's averages, an upper bound. Neighbours are counted within 1.32 times the cation's usual distance to its three nearest anions, and their means are over the cations. The mean bond length averages each kind of bond's median. The formation energy is from the elements' crystals and molecules, whose runs had their own cutoff and k-meshes, with no correction. The electrons' responses are plain r²SCAN's. The spectrum is of independent electrons on a finer mesh, with the empty bands raised by HSE06's shift. Tauc's line is fitted where α is 30,000 to 200,000 per cm, and no gap is given where it ends well below the cells' lowest transitions. The index is at 633 nm, from ε∞ in a finite field, with that spectrum's dispersion.", "check_against_measurements": {"summary": "Against measurements on dense films and bulk glasses of oxides and oxynitrides, this method's mean error, and its root-mean-square error in a change, were: density 1% low and 5% (45 cases); Young's modulus 18% low and 21% (29 cases); index 1% high and 3% (34 cases); dielectric constant κ 3% low and 37% (76 cases); Tauc gap 13% low and 23% (31 cases, and 1 with no value). Over amorphous materials of all sorts, they were 1% high and 2% for 50 bond lengths, and 1% high and 13% for 53 coordination numbers. No formation energy or thermal conductivity was compared.", "properties": {"density": {"bar": "met", "least_change_taken_as_resolved": "12%"}, "Young's modulus": {"bar": "missed, with an error in a change of 21% (23% among films), against a bar of 11% and 64% for predicting no change", "least_change_taken_as_resolved": "26%"}, "refractive index": {"bar": "missed, with an error in a change of 4.1% among films, against a bar of 3.5% and 19% for predicting no change", "least_change_taken_as_resolved": "7%"}, "dielectric constant κ": {"bar": "missed, with an error in a change of 37% (45% among films), against a bar of 15% and 90% for predicting no change", "least_change_taken_as_resolved": "57%"}, "Tauc gap": {"bar": "missed, with an error in a change of 23%, against a bar of 9% and 39% for predicting no change", "least_change_taken_as_resolved": "26%"}, "mean bond length": {"bar": "missed, with an error in a change of 2.7% among films, against a bar of 2% and 22% for predicting no change", "least_change_taken_as_resolved": "4%"}, "mean coordination number": {"bar": "missed, with an error in a change of 13% (15% among films), against a bar of 10% and 69% for predicting no change", "least_change_taken_as_resolved": "17%"}}}, "known_limit": "In the comparison with measurements, five of nine films with much La or Zr had a calculated κ of 1.6 to 1.8 times the measured one, though two of LaLuO₃ had a third too little. So a rise in κ that comes from adding either may not be real.", "atoms_in_the_cell": {"Mg": 3, "Nb": 4, "O": 66, "Y": 10, "Zr": 19}, "density_g_per_cm3": 5.232, "youngs_modulus_gpa": 140.014, "mean_coordination": 6.5, "mean_bond_length_angstrom": 2.17, "formation_energy_ev_per_atom": -3.597, "bulk_modulus_gpa": 118.386, "shear_modulus_gpa": 53.732, "failures": [], "structure_from_the_learned_potential": {"cubic_cell_side_angstrom": 10.955, "positions_angstrom": {"Mg": [[8.481, 7.501, 5.713], [6.684, 6.702, 10.185], [10.713, 2.191, 9.859]], "Nb": [[5.682, 7.288, 3.771], [3.404, 6.778, 6.42], [2.794, 10.882, 9.667], [10.579, 9.599, 3.537]], "O": [[9.299, 0.271, 3.572], [2.342, 1.306, 8.254], [6.767, 2.599, 1.237], [4.839, 5.609, 5.68], [8.227, 5.625, 9.507], [10.723, 9.554, 6.678], [8.708, 2.812, 2.936], [2.231, 5.192, 5.842], [3.172, 9.158, 10.698], [5.817, 8.646, 9.759], [3.908, 3.298, 0.5], [2.127, 8.197, 6.066], [1.222, 0.598, 10.792], [3.645, 10.672, 5.653], [7.735, 9.169, 6.65], [0.406, 3.553, 8.507], [2.769, 8.559, 2.337], [3.527, 9.69, 8.272], [4.747, 7.644, 7.394], [8.846, 3.27, 8.765], [5.941, 3.435, 4.318], [10.09, 4.908, 3.548], [6.358, 10.945, 0.682], [0.133, 10.023, 1.866], [4.633, 0.859, 9.182], [6.419, 5.073, 0.532], [7.994, 7.802, 0.268], [1.909, 5.598, 3.12], [8.808, 0.716, 6.183], [10.863, 4.202, 6.013], [0.186, 8.056, 0.243], [8.905, 8.832, 4.243], [3.64, 0.583, 0.507], [3.557, 2.581, 6.044], [6.269, 2.735, 9.581], [4.884, 5.441, 2.703], [8.384, 3.468, 6.126], [3.044, 3.93, 8.449], [9.412, 8.882, 9.308], [1.133, 10.281, 4.446], [9.306, 2.481, 0.411], [6.167, 8.843, 4.641], [8.805, 5.003, 1.045], [2.433, 6.717, 8.246], [1.192, 9.739, 9.003], [7.183, 6.139, 4.188], [4.123, 10.631, 3.216], [0.291, 7.716, 3.465], [0.738, 1.673, 6.027], [5.911, 3.421, 7.204], [6.103, 0.632, 6.146], [10.332, 6.744, 6.222], [0.498, 2.51, 2.946], [6.67, 0.626, 3.471], [3.873, 7.491, 4.521], [5.728, 7.891, 2.056], [8.933, 10.654, 0.603], [3.593, 2.319, 3.28], [4.876, 6.123, 9.846], [0.223, 5.635, 0.823], [10.693, 6.094, 9.01], [10.047, 0.538, 9.077], [7.32, 10.81, 8.718], [7.905, 5.951, 6.847], [2.784, 6.392, 0.254], [0.955, 3.25, 0.306]], "Y": [[1.645, 10.767, 6.736], [0.499, 7.843, 7.828], [2.14, 1.908, 1.602], [9.974, 2.394, 4.773], [7.154, 4.429, 2.614], [1.51, 4.915, 9.868], [3.671, 4.299, 4.2], [4.543, 9.622, 1.359], [5.619, 9.828, 7.467], [7.518, 1.962, 7.588]], "Zr": [[1.536, 3.263, 6.891], [4.28, 2.54, 7.958], [8.114, 1.134, 1.925], [7.53, 9.643, 10.43], [7.858, 3.787, 10.494], [2.932, 9.32, 4.236], [6.677, 4.635, 5.843], [1.465, 7.114, 1.741], [9.469, 4.884, 7.578], [9.608, 6.644, 10.779], [4.777, 1.171, 4.498], [3.836, 7.769, 9.396], [4.45, 5.206, 0.716], [9.229, 10.265, 7.73], [10.775, 10.049, 10.659], [5.31, 1.736, 0.084], [0.406, 5.834, 4.646], [7.7, 10.454, 4.868], [10.435, 3.815, 1.754]]}}, "structure_relaxed_by_dft": {"cubic_cell_side_angstrom": 10.938, "positions_angstrom": {"Mg": [[8.471, 7.477, 5.712], [6.674, 6.692, 10.158], [10.682, 2.192, 9.836]], "Nb": [[5.656, 7.259, 3.762], [3.395, 6.763, 6.422], [2.795, 10.876, 9.667], [10.56, 9.584, 3.542]], "O": [[9.279, 0.258, 3.543], [2.338, 1.321, 8.249], [6.756, 2.612, 1.237], [4.848, 5.621, 5.669], [8.212, 5.611, 9.49], [10.702, 9.52, 6.637], [8.692, 2.813, 2.937], [2.233, 5.181, 5.832], [3.161, 9.161, 10.693], [5.801, 8.643, 9.748], [3.896, 3.32, 0.479], [2.125, 8.194, 6.073], [1.214, 0.602, 10.777], [3.665, 10.641, 5.663], [7.711, 9.147, 6.629], [0.402, 3.557, 8.489], [2.791, 8.533, 2.343], [3.508, 9.678, 8.256], [4.739, 7.636, 7.386], [8.841, 3.251, 8.763], [5.934, 3.418, 4.32], [10.059, 4.923, 3.539], [6.354, 10.936, 0.683], [0.14, 9.974, 1.861], [4.62, 0.845, 9.182], [6.407, 5.08, 0.532], [7.985, 7.796, 0.262], [1.907, 5.575, 3.102], [8.798, 0.71, 6.157], [10.857, 4.174, 5.985], [0.196, 8.037, 0.219], [8.894, 8.814, 4.249], [3.633, 0.593, 0.518], [3.555, 2.577, 6.027], [6.262, 2.719, 9.558], [4.898, 5.436, 2.721], [8.383, 3.466, 6.132], [3.043, 3.94, 8.427], [9.408, 8.855, 9.268], [1.142, 10.27, 4.434], [9.291, 2.465, 0.418], [6.118, 8.846, 4.608], [8.791, 4.989, 1.04], [2.426, 6.705, 8.243], [1.19, 9.728, 8.978], [7.178, 6.145, 4.192], [4.088, 10.647, 3.204], [0.295, 7.7, 3.472], [0.734, 1.644, 6.022], [5.902, 3.414, 7.194], [6.108, 0.638, 6.132], [10.312, 6.706, 6.232], [0.492, 2.503, 2.96], [6.649, 0.63, 3.458], [3.842, 7.455, 4.518], [5.701, 7.854, 2.038], [8.927, 10.644, 0.587], [3.598, 2.338, 3.256], [4.866, 6.119, 9.826], [0.227, 5.627, 0.829], [10.681, 6.07, 9.0], [10.038, 0.536, 9.041], [7.314, 10.792, 8.692], [7.884, 5.941, 6.854], [2.78, 6.402, 0.249], [0.949, 3.241, 0.313]], "Y": [[1.652, 10.729, 6.743], [0.484, 7.826, 7.829], [2.129, 1.903, 1.617], [9.948, 2.373, 4.778], [7.155, 4.436, 2.619], [1.525, 4.895, 9.86], [3.669, 4.299, 4.196], [4.542, 9.618, 1.371], [5.594, 9.82, 7.444], [7.51, 1.948, 7.586]], "Zr": [[1.539, 3.234, 6.879], [4.274, 2.539, 7.956], [8.101, 1.132, 1.912], [7.515, 9.636, 10.404], [7.842, 3.779, 10.481], [2.937, 9.31, 4.241], [6.672, 4.626, 5.843], [1.456, 7.12, 1.732], [9.469, 4.866, 7.56], [9.596, 6.628, 10.756], [4.775, 1.19, 4.49], [3.826, 7.767, 9.384], [4.444, 5.226, 0.727], [9.212, 10.244, 7.694], [10.759, 10.033, 10.629], [5.29, 1.754, 0.096], [0.413, 5.821, 4.637], [7.67, 10.431, 4.852], [10.418, 3.811, 1.76]]}}, "run_times": ["melt and quench on the learned potential PET-MAD-S 1.6 (with VASP's single points, to correct its pressure), 6 runs (98 to 102 atoms): 4,869 to 6,818 s each on 4 vCPUs (AMD EPYC, Intel Xeon).", "r²SCAN+rVV10 relaxation in VASP, 6 runs (98 to 102 atoms): 230 to 1,681 s each on 16 vCPUs (AMD EPYC, Intel Xeon).", "r²SCAN response to a field in VASP, 4 runs (98 atoms): 1,162 to 2,359 s each on 16 vCPUs (AMD EPYC, Intel Xeon).", "r²SCAN+rVV10 force constants in VASP, 4 runs (98 atoms): 422 to 754 s each on 16 vCPUs (AMD EPYC, Intel Xeon).", "r²SCAN+rVV10 elastic constants in VASP, 6 runs (98 to 102 atoms): 835 to 1,465 s each on 16 vCPUs (AMD EPYC).", "HSE06 levels in VASP, 4 runs (98 atoms): 310 to 401 s each on 16 vCPUs (AMD EPYC).", "r²SCAN optical spectrum in VASP, 4 runs (98 atoms): 785 to 1,241 s each on 16 vCPUs (AMD EPYC)."]}